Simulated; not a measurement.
{"formula": "Cu2Cd0.75Fe0.25GeSe4", "space_group": "I-42m", "property": "random alloy", "of": {"alloy": "Cu2Cd1-xFexGeSe4", "x": 0.25}, "method": {"name": "r²SCAN on a special quasirandom cell of 128 atoms, at 0 K and without the entropy of mixing; the gap is HSE06's without spin–orbit coupling, from that cell's highest filled level to its lowest empty one", "program": "The DFT code, and icet 4.0 for the arrangement", "known_error": "We have no test on such alloys, and in our tests on seven alloys with a gap and no moments, whose interaction parameters were between 0 and 0.25 eV, those lay 0.03 eV from measured or fitted values on average, usually above."}, "notes": ["In our tests two codes' mixing energies differed by up to 1.3 meV per atom, which here would be 0.06 eV in the interaction parameter.", "Without a U, r²SCAN's gap in a compound with moments on an open d shell can be several times too narrow, or missing.", "r²SCAN can choose the wrong magnetic order for an end member, or give one to a crystal that really has none.", "The cell holds only 4 Fe atoms, so it is a rough stand-in for a random alloy.", "The distances are means over each shared site's 4 nearest atoms."], "values": {"band_gap_eV": null, "mixing_energy_meV_per_atom": 1.9, "interaction_parameter_eV_per_shared_site": 0.082, "formation_energy_eV_per_atom": -0.393, "net_spin_moment_μB_per_atom": 0.0, "mean_sizes_of_spin_moments_in_atomic_spheres_μB": {"Fe": 3.3}, "density_g_per_cm3": 5.61, "volume_Å3_per_atom": 22.72, "volume_above_vegards_law_percent": 0.0, "mean_nearest_neighbour_distances_Å": {"Cd–Se": 2.65, "Fe–Se": 2.47}}, "structure": {"cell": {"a": 5.727, "c": 11.084}, "sites": [["Cu", "4d", 0, 0.5, 0.25], [{"Cd": 0.75, "Fe": 0.25}, "2a", 0, 0, 0], ["Ge", "2b", 0, 0, 0.5], ["Se", "8i", 0.2349, 0.2349, 0.3667]], "relaxed_in": "r²SCAN", "starting_structure": "one between the relaxed Cu2CdGeSe4 and Cu2FeGeSe4, both begun in the structure of Cu2CdGeSe4, which is a calculated one from the Materials Project"}, "ground_state": {"method": "r²SCAN", "program": "dft", "energy_above_hull_meV_per_atom": 7}, "notes_on_the_results": {"notes": ["Its gap in HSE06 has no value. The magnetic cell is over our size limit for HSE06, of about 1370 valence electrons.", "Among measured and predicted phases the hull is of Cu5Ge2Se7 (C2), CdSe (P6_3mc), CuFe2Se3 (C2/m), GeSe2 (P2_1/c) and Ge, and lies 5 meV per atom below the end members in this structure, from which the mixing energy is taken.", "The cell's spins were started in the antiferromagnetic order that was found for Cu2FeGeSe4. No other start was tried, so a lower state may exist, and a real alloy's spins may be disordered. The mixing energy is taken from each end member's own lowest state, which for Cu2CdGeSe4 has no moments.", "The search for the arrangement kept half of the Fe atoms on the sites of each direction of spin, as a random alloy has them on average.", "The structure is the supercell's average, in Cu2CdGeSe4's symmetry, and the atoms lie up to 0.17 Å from its sites. A learned potential took the relaxation's first steps, and DFT finished it.", "The formation energy is relative to fcc Cu, hcp Cd, ferromagnetic bcc Fe, diamond Ge and trigonal Se."]}, "run_times": {"this_property": ["r²SCAN single point, 5 runs (8 atoms): from 6 s (75 k-points, light settings) to 15 s (200 k-points) on 4 vCPUs (AMD EPYC), summing to 49 s.", "r²SCAN single point (128 atoms, 18 k-points, spin-polarised): 20 min on 16 vCPUs (Intel Xeon).", "r²SCAN relaxation (8 atoms, 5×5×5 k-mesh, 4 steps): 17 s on 4 vCPUs (AMD EPYC).", "r²SCAN relaxation (128 atoms, 8 k-points, spin-polarised, 4 steps): 12 min on 16 vCPUs (Intel Xeon).", "r²SCAN single point with band energies, 3 runs (8 atoms, 147 k-points): from 8 s (bands at 3 k-points) to 15 s (bands at 70 k-points) on 4 vCPUs (AMD EPYC), summing to 31 s.", "r²SCAN single point with band energies, 2 runs (128 atoms, 18 k-points, spin-polarised): 21 min (bands at 8 k-points) and 57 min (bands at 48 k-points) on 16 vCPUs (Intel Xeon).", "The learned potential PET-OMat, first guess at the structure, which DFT may not use (8 atoms): 9 s on 4 vCPUs (Intel Xeon).", "r²SCAN single point, 8 runs: from 19 s (8 atoms, 200 k-points, light settings) to 98 s (8 atoms, 600 k-points, spin-polarised) on 4 vCPUs (Intel Xeon), summing to 5.9 min.", "r²SCAN single point, 4 runs (16 atoms, spin-polarised): from 38 s (128 k-points, light settings) to 98 s (300 k-points) on 16 vCPUs (Intel Xeon), summing to 4.2 min.", "r²SCAN relaxation (8 atoms, 245 k-points, spin-polarised, 5 steps): 45 s on 16 vCPUs (Intel Xeon).", "r²SCAN relaxation (8 atoms, 75 k-points, spin-polarised, 5 steps): 38 s on 4 vCPUs (Intel Xeon).", "r²SCAN single point with band energies, 2 runs (16 atoms, 300 k-points, spin-polarised): 1.7 min (bands at 58 k-points) and 2.8 min (bands at 142 k-points) on 16 vCPUs (Intel Xeon).", "The learned potential PET-OMat, relaxations of the shaken end members, with the choice of their supercell (128 atoms): 44 s on 4 vCPUs (Intel Xeon).", "icet and the learned potential PET-OMat, search for a special quasirandom structure, and its relaxation to start DFT from, 2 runs (128 atoms): 32 to 40 s each on 4 vCPUs.", "Together these used 32 vCPU-hours.", "Its runs, timed or not, include those on its pure end members."]}}